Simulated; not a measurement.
{"formula": "Ta2MoPt", "space_group": "P4/mmm", "property": "orbital make-up of the electronic states", "method": {"name": "r²SCAN, with Löwdin's projections of the states", "program": "our DFT code", "known_error": "In our tests on 61 crystals, our DFT code and VASP agreed within 0.05 eV on a centre and 1 point on a share nine times in ten, but another choice of orbitals often changes a share by 10 to 60% of itself, and typically moves a centre by 0.1 eV, or by 0.3 for an early metal's d and 0.7 for a metal's p."}, "notes": ["Our DFT code projects the states on free atoms' orbitals, made orthogonal by Löwdin's method, and our own script averages over energy, so counts and shares are approximate.", "A shell's centre is the mean energy of the middle 80% of its filled states, over all its element's atoms, and its marks are the means around their 10% and 90% points. Its count includes its share of the bonds, so a formally empty shell has one too.", "Energies are from the Fermi level, and states are counted down to −12 eV, or −17 for Ta 5d and Mo 4d. A shell may have gaps between its marks, so its centre is a mean and needn't be a level. Weight in a distant band can pull a mark far out, and the centre too.", "Densities of states are of both spins, and are converged to about 5%, except beside narrow peaks and in dips. Those at the Fermi level are averaged over about 0.1 eV, so beside a steep edge they take in its tail.", "The rest of the states lies in shells that aren't named, such as most elements' outer s, or in no orbital, as between the atoms. Most metals' empty p shells aren't projected on, so their neighbours' counts and shares take in part of that weight.", "These states are calculated without spin–orbit coupling, which would split Pt 5d and Ta 5d."], "values": {"filled_shells": {"Ta 5d": {"electrons_per_atom": 3.8, "centre_eV": -2.97, "lower_mark_eV": -5.7, "upper_mark_eV": -0.6}, "Mo 4d": {"electrons_per_atom": 5.4, "centre_eV": -2.5, "lower_mark_eV": -5.2, "upper_mark_eV": -1.0}, "Pt 5d": {"electrons_per_atom": 8.7, "centre_eV": -4.68, "lower_mark_eV": -5.9, "upper_mark_eV": -2.1}}, "states_at_the_fermi_level_per_eV_per_atom": 0.77, "mean_states_per_eV_per_atom_in_ranges_from_the_fermi_level": {"−1.5 to 0 eV": 0.66, "−0.3 to 0 eV": 0.68, "0 to 0.3 eV": 0.9, "0 to 1.5 eV": 0.78}, "shares_at_the_fermi_level_percent": {"Ta 5d": 61, "Pt 5d": 17, "Mo 4d": 11, "the rest": 12}, "states_at_the_fermi_level_per_eV_per_atom_of_its_element": {"Ta 5d": 0.94, "Mo 4d": 0.33, "Pt 5d": 0.51}}, "structure": {"cell": {"a": 4.404, "c": 3.42}, "sites": [["Ta", "2e", 0, 0.5, 0.5], ["Mo", "1a", 0, 0, 0], ["Pt", "1c", 0.5, 0.5, 0]], "relaxed_in": "r²SCAN", "starting_structure": "a calculated one from the Alexandria database"}, "ground_state": {"method": "r²SCAN", "program": "our DFT code", "energy_above_hull_meV_per_atom": 82, "magnetic_order": "none"}, "notes_on_the_results": {"notes": ["Within 1.5 eV of the Fermi level the density of states, per eV and atom and averaged over about 0.1 eV, is highest (1.22) at the lower end of that range. Within 1.5 eV of the Fermi level it is lowest (0.51) at −0.85 eV."]}, "run_times": {"this_property": ["Our DFT code, r²SCAN single point with density of states (4 atoms, 640 k-points, 4,275-point k-mesh for the density of states): 34 s on 4 vCPUs (Intel Xeon)."]}}